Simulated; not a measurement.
{"formula": "FeCo3Ir4", "space_group": "I4/mmm", "property": "electric field gradients and quadrupole couplings", "method": {"name": "r²SCAN", "program": "dft", "known_error": "These runs use the DFT code's usual PAW data, as the ground state did."}, "notes": ["The gradients are for atoms at rest. Vzz is the tensor's principal value of largest size. A coupling is the size of eQVzz/h, for the isotope's tabulated quadrupole moment Q (Stone, IAEA, INDC(NDS)-0833, 2021). A site's number counts its element's sites in the structure's order.", "Spin–orbit coupling is left out, which can move the gradients at and beside Ir. In our tests it moved some heavy elements' by next to nothing, and Bi's in Bi₂Se₃ by over half.", "The gradients are those of the magnetic state, whose order, uneven filling of the orbitals or slight distortion can give a site a gradient or an asymmetry that the structure's symmetry forbids. Where it makes a site's atoms differ, the largest is given. An NQR line leaves out the hyperfine field of that order, which would split it.", "The remaining notes are on the crystal's structure and ground state.", "r²SCAN puts the magnetic metals Cr, Fe and Co too low in energy beside many of their compounds, so one that has been made can seem unstable, most of all where that element is among its competing phases.", "r²SCAN can give a metal moments that are too large, or that the real one lacks, and can choose the wrong order."], "caution": "Some of these results are doubtful; see the notes after them.", "structure": {"cell": {"a": 3.805, "c": 14.148}, "sites": [["Fe", "2a", 0, 0, 0], ["Co", "2b", 0, 0, 0.5], ["Co", "4e", 0, 0, 0.2501], ["Ir", "8g", 0, 0.5, 0.1264]], "relaxed_in": "r²SCAN", "starting_structure": "a calculated one from the Alexandria database"}, "values": {"sites": {"Fe": {"Vzz_1e21_V_per_m2": -1.37, "asymmetry": 0.0}, "Co1": {"Vzz_1e21_V_per_m2": -2.32, "asymmetry": 0.0, "isotope": "59Co", "quadrupole_coupling_size_MHz": 23.6, "highest_NQR_line_MHz": 5.05}, "Co2": {"Vzz_1e21_V_per_m2": 3.72, "asymmetry": 0.0, "isotope": "59Co", "quadrupole_coupling_size_MHz": 37.8, "highest_NQR_line_MHz": 8.09}, "Ir": {"Vzz_1e21_V_per_m2": 12.1, "asymmetry": 0.02, "Vzz_axis": "along c", "isotope": "191Ir", "quadrupole_coupling_size_MHz": 238, "highest_NQR_line_MHz": 119}}}, "ground_state": {"method": "r²SCAN", "program": "dft", "energy_above_hull_meV_per_atom": 74, "magnetic_order": "ferrimagnetic", "kind_of_order_is_decided_in_this_method": false}, "notes_on_the_results": {"notes": ["By Löwdin's projections in the DFT code, Ir's d orbitals hold 8.03 electrons, and dxy + dx²−y² − (dxz + dyz)/2 − dz² is −0.09, with z along the axis of Vzz. These counts move charge from anions to cations, so they compare only between sites with like neighbours, and to about 0.03 electron. A positive imbalance makes Vzz more positive, but uneven p orbitals, which aren't counted, often outweigh it.", "The gradient at Ir is less sure than the known error says.", "At Fe, Co1 and Co2, a coarser mesh of k-points may change the gradient by up to a quarter, or by 0.04 × 10²¹ V/m² where it is small."]}, "run_times": {"this_property": ["r²SCAN single point with electric field gradients (8 atoms, 3,888 k-points, spin-polarised): 94 s on 16 vCPUs (Intel Xeon).", "r²SCAN single point with electric field gradients on a coarser k-mesh as a check (8 atoms, 1,728 k-points, spin-polarised): 3.0 min on 4 vCPUs (Intel Xeon).", "r²SCAN single point (8 atoms, 1,024 k-points, spin-polarised): 97 s on 4 vCPUs (AMD EPYC).", "Together these used 44 vCPU-minutes."]}}